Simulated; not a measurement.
{"material": "amorphous SiO₂/largely crystalline HfO₂ with an oxide layer of 75% Mo and 25% Te", "family": "dipole layers between amorphous silica and largely crystalline hafnia", "design": {"dopant": "Te", "codopant": "Mo", "share": 75}, "added_cations_1e14_per_cm2": {"Mo": 5.44, "Te": 1.81}, "method": "Learned potentials made this structure. NEP89 quenched the two films, and PET-MAD relaxed them, and then, with every mass set to 25 u, melted the middle of the stack at 5000 K, held it at 3200 K for 4.5 ps, cooled it to 1400 K in 9 ps and then to 100 K, and relaxed it. r²SCAN at 500 eV (PAW, Γ point, dipole correction) then relaxed it for up to 12 steps, towards 0.12 eV/Å. Atoms tagged 0 stayed where the potentials put them, and those tagged 2 moved as one body. The undoped stacks' and crystalline oxides' values were calculated beforehand in the DFT code, with the same PAW files. A threshold shift is the vacuum step of a blank, which is the same stack with a layer of HfO₂, less this stack's.", "check_against_measurements": "This method missed its check: for six elements, differences between mean shifts were 0.32 V off, where 0.25 was allowed and predicting no change gives 0.44. That supports a large change's direction, and not its size. The other quantities are unchecked. No measured shift was compared for Mo. No measured shift was compared for Te.", "limits": "There is no silicon channel, gate metal or fixed charge, and the layer was put at the interface by hand. The potentials have no explicit long-range electrostatics. PET-MAD's energies favour large dipoles more than r²SCAN's do, so it probably exaggerates differences between layers. The slab's free faces can set its gap. The melt's height is fixed by an assumed volume for each oxide, which the added thickness mostly repeats.", "note": "This is one small glass. Its step scatters from glass to glass by 0.6 to 1.2 V, depending on the layer, so only the mean of many is a prediction. A state's shares are as the DFT code divides it among the atoms, and another division would give other shares.", "zero_of_the_shifts": "The blank only adds HfO₂ to HfO₂, which should shift nothing, yet its vacuum step lies 0.26 ± 0.05 V from that of the stack with no layer, for an unknown cause. So the zero of these shifts is unsure by about that much, and those from the blank were mostly more negative than the measured ones.", "threshold_shift_of_all_cells_V": {"mean": -0.479, "standard_error": 0.072, "cells": 123, "mean_from_the_stack_with_no_layer": -0.195}, "r2SCAN": {"vacuum_step_hafnia_less_silica_eV": -0.659, "slab_gap_eV": 1.211, "highest_filled_state_shares": {"Si": 0.0, "O": 0.96, "Hf": 0.04, "Te": 0.0, "Mo": 0.0}, "lowest_empty_state_shares": {"Si": 0.01, "O": 0.38, "Hf": 0.02, "Te": 0.01, "Mo": 0.58}, "threshold_shift_V": -0.821, "largest_force_left_eV_per_angstrom": 0.103, "dopants": {"Mo": {"effective_coordination_number": 3.98, "oxygen_bond_angstrom": 1.783, "share_of_its_oxygens_on_Si": 0.2, "share_of_its_oxygens_on_Hf": 0.48}, "Te": {"effective_coordination_number": 2.98, "oxygen_bond_angstrom": 1.895, "share_of_its_oxygens_on_Si": 0.5, "share_of_its_oxygens_on_Hf": 0.33}}, "Si_O_Si_bridges": 44, "oxygens_on_one_Si": 8, "O_O_bonds": 0}, "structure_from_the_learned_potentials": {"cell_angstrom": [10.5, 10.5, 31.0], "elements": "Si O Si O O O O O O Si O O Si O O O Si O O O Si O O O Si O O O O O Si O Si Si Si Si Si Si O O O O O Si Si O O O Si O O Si O Si Si O O Si O Si O O O O Si O O O O O Si O O Hf O O O O O O O O Hf Hf O Hf O O Hf O O O O O O O O O Hf Hf Hf Hf Hf Hf Hf O Hf O O O O O Hf Hf Hf Hf O O O Hf O O O Hf O O O Hf O O O O O Hf Hf O O O O Hf O Hf O O Te O O O O O O O O O O O O Mo O O O O Mo Mo O O O O Mo Mo Mo O Te O", "tags": "001010011000010001111111000001010000111000110110110101100110010001101110211221221112112121212112221212111221111211212211222211222212122112121221111111111111111111111111111111", "positions_angstrom": [[4.132, 8.754, 6.071], [2.688, 8.373, 5.369], [8.759, 10.139, 11.816], [7.721, 10.191, 6.432], [8.147, 8.717, 12.29], [3.812, 10.216, 6.678], [1.936, 1.716, 6.189], [3.959, 2.918, 10.343], [4.77, 0.426, 10.214], [5.612, 3.394, 6.782], [0.353, 2.418, 8.279], [10.269, 0.332, 6.785], [8.254, 7.881, 8.606], [9.411, 2.762, 10.467], [8.756, 3.938, 8.041], [3.432, 5.638, 8.489], [9.342, 2.672, 8.872], [1.609, 6.394, 10.295], [1.67, 0.647, 13.271], [5.478, 8.503, 11.437], [3.843, 8.152, 11.301], [5.864, 4.796, 10.694], [9.985, 2.886, 13.095], [0.982, 6.706, 13.259], [0.407, 1.832, 6.74], [3.043, 1.366, 8.458], [9.001, 9.326, 8.589], [4.945, 4.82, 6.359], [0.233, 7.231, 5.69], [2.102, 1.03, 10.775], [9.237, 6.753, 6.129], [3.602, 7.968, 9.721], [8.638, 3.799, 6.414], [2.546, 6.866, 9.114], [3.883, 5.871, 6.934], [1.753, 7.31, 6.216], [1.52, 10.405, 11.771], [8.947, 1.944, 13.935], [6.462, 2.32, 10.692], [9.83, 2.774, 5.913], [2.514, 5.866, 6.039], [5.71, 3.415, 8.387], [2.622, 9.221, 11.771], [6.2, 3.311, 14.608], [7.04, 8.724, 6.213], [5.933, 4.17, 13.278], [4.118, 9.384, 14.025], [8.46, 1.379, 8.394], [5.47, 3.407, 9.978], [7.6, 0.031, 10.693], [4.424, 7.41, 6.959], [6.997, 7.841, 11.504], [5.634, 8.903, 5.408], [6.69, 4.965, 12.083], [9.623, 3.767, 11.719], [9.16, 6.843, 7.752], [8.917, 5.226, 5.701], [3.462, 1.41, 9.981], [7.728, 7.458, 10.082], [3.354, 1.25, 6.89], [6.888, 8.104, 7.734], [0.314, 4.742, 11.495], [7.098, 3.296, 6.117], [4.581, 2.198, 6.378], [8.854, 0.055, 7.544], [10.402, 10.108, 11.531], [7.762, 2.792, 14.62], [1.863, 7.658, 7.836], [6.782, 6.526, 12.407], [7.087, 9.936, 14.717], [6.167, 0.76, 11.005], [8.114, 7.74, 5.466], [9.195, 1.537, 25.577], [3.933, 7.853, 18.558], [10.309, 2.556, 17.374], [6.386, 1.534, 25.627], [9.196, 5.039, 25.575], [6.047, 4.833, 19.184], [1.456, 3.286, 23.815], [3.951, 8.535, 25.578], [8.388, 5.01, 21.84], [2.266, 5.067, 22.018], [5.854, 0.214, 18.016], [10.49, 10.284, 25.204], [8.62, 2.36, 19.515], [1.96, 3.227, 21.252], [3.946, 1.542, 25.573], [1.685, 10.254, 19.937], [7.823, 1.536, 24.104], [2.058, 8.607, 22.004], [3.987, 6.785, 23.618], [10.272, 7.93, 17.411], [9.201, 8.538, 25.578], [8.507, 0.779, 12.947], [6.003, 7.997, 18.164], [3.943, 5.039, 25.579], [6.385, 5.035, 25.628], [3.98, 3.293, 23.618], [3.599, 0.87, 20.158], [5.24, 6.786, 25.204], [8.939, 6.916, 21.463], [2.574, 5.037, 24.102], [9.148, 3.105, 21.419], [1.154, 3.947, 18.414], [2.313, 6.846, 21.034], [6.706, 3.286, 23.814], [10.492, 6.786, 25.199], [0.204, 1.885, 21.754], [8.066, 6.813, 19.602], [7.872, 1.556, 21.939], [2.01, 7.702, 19.068], [9.232, 3.285, 23.62], [4.295, 3.796, 19.023], [7.109, 10.316, 21.258], [7.822, 5.036, 24.104], [0.827, 10.413, 21.776], [9.235, 10.284, 23.62], [1.136, 5.037, 25.625], [7.674, 8.458, 21.957], [0.352, 8.834, 19.232], [1.135, 1.535, 25.631], [6.392, 8.538, 25.629], [6.709, 10.285, 23.812], [5.235, 3.286, 25.202], [7.525, 5.974, 17.008], [1.408, 8.782, 14.608], [6.711, 6.787, 23.817], [5.243, 10.284, 25.202], [1.459, 10.286, 23.816], [3.985, 10.283, 23.621], [7.344, 10.365, 19.297], [9.235, 6.788, 23.618], [4.959, 10.391, 16.172], [2.578, 8.537, 24.104], [2.572, 1.537, 24.105], [2.548, 1.278, 21.918], [2.146, 2.368, 19.267], [1.462, 6.788, 23.81], [4.167, 7.103, 20.329], [10.486, 3.285, 25.204], [3.205, 3.573, 17.106], [7.827, 8.536, 24.105], [1.142, 8.535, 25.627], [2.59, 4.906, 19.473], [1.307, 1.889, 14.639], [5.784, 0.487, 12.574], [1.596, 5.493, 16.728], [9.892, 5.112, 18.011], [4.414, 5.953, 17.536], [4.944, 1.836, 18.636], [8.19, 4.405, 12.018], [2.187, 0.668, 15.841], [3.124, 8.252, 16.562], [4.156, 9.848, 18.761], [10.026, 1.289, 15.017], [0.23, 3.921, 20.269], [5.321, 1.944, 14.641], [9.045, 1.471, 18.045], [5.23, 0.189, 21.065], [3.517, 6.792, 12.119], [4.023, 2.968, 20.76], [2.474, 4.406, 13.088], [1.837, 5.753, 12.175], [2.777, 9.417, 15.314], [9.831, 9.465, 20.843], [0.201, 7.033, 20.597], [7.562, 1.281, 17.063], [9.939, 10.464, 18.205], [6.778, 6.358, 18.462], [5.588, 0.099, 14.405], [10.413, 6.252, 16.755], [5.597, 4.176, 15.856], [3.786, 5.019, 16.01], [9.645, 6.011, 15.274]]}, "structure_after_r2SCAN": {"cell_angstrom": [10.5, 10.5, 31.0], "elements": "Si O Si O O O O O O Si O O Si O O O Si O O O Si O O O Si O O O O O Si O Si Si Si Si Si Si O O O O O Si Si O O O Si O O Si O Si Si O O Si O Si O O O O Si O O O O O Si O O Hf O O O O O O O O Hf Hf O Hf O O Hf O O O O O O O O O Hf Hf Hf Hf Hf Hf Hf O Hf O O O O O Hf Hf Hf Hf O O O Hf O O O Hf O O O Hf O O O O O Hf Hf O O O O Hf O Hf O O Te O O O O O O O O O O O O Mo O O O O Mo Mo O O O O Mo Mo Mo O Te O", "tags": "001010011000010001111111000001010000111000110110110101100110010001101110211221221112112121212112221212111221111211212211222211222212122112121221111111111111111111111111111111", "positions_angstrom": [[4.132, 8.754, 6.071], [2.688, 8.373, 5.369], [8.778, 10.177, 11.868], [7.721, 10.191, 6.432], [8.162, 8.738, 12.282], [3.812, 10.216, 6.678], [1.936, 1.716, 6.189], [3.939, 2.99, 10.313], [4.757, 0.5, 10.314], [5.612, 3.394, 6.782], [0.353, 2.418, 8.279], [10.269, 0.332, 6.785], [8.254, 7.881, 8.606], [9.383, 2.76, 10.464], [8.756, 3.938, 8.041], [3.432, 5.638, 8.489], [9.342, 2.672, 8.872], [1.597, 6.444, 10.299], [1.596, 0.613, 13.308], [5.477, 8.543, 11.45], [3.845, 8.188, 11.3], [5.886, 4.849, 10.673], [9.991, 2.937, 13.058], [0.871, 6.76, 13.167], [0.407, 1.832, 6.74], [3.043, 1.366, 8.458], [9.001, 9.326, 8.589], [4.945, 4.82, 6.359], [0.233, 7.231, 5.69], [2.106, 1.102, 10.814], [9.237, 6.753, 6.129], [3.605, 7.968, 9.724], [8.638, 3.799, 6.414], [2.546, 6.866, 9.114], [3.883, 5.871, 6.934], [1.753, 7.31, 6.216], [1.524, 10.44, 11.769], [9.023, 2.002, 13.98], [6.43, 2.388, 10.764], [9.83, 2.774, 5.913], [2.514, 5.866, 6.039], [5.71, 3.415, 8.387], [2.654, 9.28, 11.783], [6.279, 3.365, 14.618], [7.04, 8.724, 6.213], [6.034, 4.154, 13.239], [4.14, 9.484, 14.304], [8.46, 1.379, 8.394], [5.469, 3.451, 9.98], [7.596, 0.14, 10.804], [4.424, 7.41, 6.959], [6.996, 7.876, 11.51], [5.634, 8.903, 5.408], [6.738, 5.007, 12.053], [9.662, 3.8, 11.673], [9.16, 6.843, 7.752], [8.917, 5.226, 5.701], [3.458, 1.467, 9.99], [7.718, 7.48, 10.084], [3.354, 1.25, 6.89], [6.888, 8.104, 7.734], [0.432, 4.659, 11.409], [7.098, 3.296, 6.117], [4.581, 2.198, 6.378], [8.854, 0.055, 7.544], [10.413, 10.134, 11.512], [7.819, 2.808, 14.661], [1.863, 7.658, 7.836], [6.769, 6.564, 12.417], [7.147, 9.912, 14.702], [6.143, 0.836, 11.145], [8.114, 7.74, 5.466], [9.65, 1.393, 25.918], [4.207, 7.84, 18.737], [10.732, 2.336, 17.72], [6.841, 1.39, 25.968], [9.651, 4.895, 25.916], [6.229, 4.898, 19.176], [1.911, 3.142, 24.157], [4.406, 8.391, 25.919], [8.804, 4.865, 22.187], [2.737, 4.946, 22.344], [6.255, 0.168, 18.316], [10.945, 10.14, 25.545], [9.075, 2.206, 19.868], [2.372, 3.09, 21.661], [4.401, 1.398, 25.914], [2.058, 10.136, 20.263], [8.278, 1.392, 24.445], [2.477, 8.444, 22.309], [4.442, 6.641, 23.959], [10.484, 7.664, 17.831], [9.657, 8.394, 25.919], [8.636, 0.749, 13.082], [6.359, 7.997, 18.387], [4.398, 4.895, 25.92], [6.84, 4.891, 25.97], [4.436, 3.149, 23.959], [3.986, 0.744, 20.483], [5.695, 6.642, 25.545], [9.35, 6.773, 21.833], [3.03, 4.893, 24.443], [9.556, 2.948, 21.788], [1.427, 3.833, 18.818], [2.731, 6.701, 21.29], [7.161, 3.142, 24.156], [10.948, 6.642, 25.541], [0.612, 1.724, 22.109], [8.3, 6.742, 20.028], [8.277, 1.402, 22.274], [2.349, 7.594, 19.348], [9.687, 3.141, 23.962], [4.598, 3.671, 19.374], [7.491, 10.178, 21.605], [8.278, 4.892, 24.445], [1.246, 10.251, 22.128], [9.69, 10.14, 23.961], [1.591, 4.893, 25.966], [8.092, 8.33, 22.306], [0.695, 8.695, 19.557], [1.591, 1.391, 25.972], [6.847, 8.394, 25.971], [7.164, 10.141, 24.153], [5.69, 3.142, 25.543], [8.113, 6.116, 17.356], [1.418, 8.736, 14.838], [7.166, 6.643, 24.158], [5.698, 10.14, 25.543], [1.914, 10.142, 24.157], [4.441, 10.139, 23.962], [7.726, 10.306, 19.627], [9.691, 6.644, 23.959], [5.358, 10.555, 16.412], [3.033, 8.393, 24.445], [3.027, 1.393, 24.446], [2.965, 1.121, 22.26], [2.572, 2.298, 19.607], [1.917, 6.644, 24.151], [4.547, 7.05, 20.474], [10.941, 3.141, 25.545], [3.68, 3.588, 17.428], [8.282, 8.392, 24.446], [1.597, 8.391, 25.968], [2.951, 4.836, 19.774], [1.398, 2.012, 14.543], [5.786, 0.572, 12.714], [1.705, 5.324, 17.217], [10.054, 4.771, 18.45], [4.603, 6.264, 17.377], [5.355, 1.762, 18.984], [8.273, 4.544, 11.942], [2.23, 0.851, 15.831], [3.103, 8.678, 16.931], [4.541, 9.801, 19.018], [10.149, 1.53, 15.102], [0.651, 3.811, 20.704], [5.352, 2.045, 14.757], [9.436, 1.306, 18.386], [5.613, 0.036, 21.377], [3.492, 6.847, 12.139], [4.404, 2.848, 21.122], [2.446, 4.501, 13.162], [1.821, 5.8, 12.177], [2.72, 9.545, 15.491], [10.242, 9.286, 21.203], [0.591, 6.852, 20.923], [7.971, 1.181, 17.363], [10.301, 10.269, 18.498], [7.153, 6.409, 18.734], [5.663, 0.157, 14.602], [10.475, 5.978, 17.178], [5.824, 4.351, 15.842], [3.992, 4.972, 16.203], [9.991, 5.726, 15.573]]}, "run_times": ["melt and quench of 2 cells with the learned potential PET-MAD, 64 runs (174 atoms): 2,649 to 7,517 s each on 4 vCPUs (AMD EPYC, Intel Xeon).", "r²SCAN relaxation, 128 runs (174 atoms): 119 to 996 s each on 16 vCPUs (AMD EPYC, Intel Xeon).", "HSE06 single point, 4 runs (174 atoms): 611 to 1,104 s each on 16 vCPUs (AMD EPYC, Intel Xeon)."]}